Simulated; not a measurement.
{"film": "amorphous In–Zn oxide (In:Zn = 1:5)", "defect": "one added H", "method": "Plane-wave PAW DFT in VASP 6.6.1, with the potentials In_d, Ga_d_GW, Zn, O and H, at 450 eV, in a periodic amorphous cell of about 72 metal atoms, made self-consistent at the one k-point (¼, ¼, ¼). Each run begins with a rough one in PBEsol, which in a charged cell gives a BRMIX warning, as it starts from neutral atoms. Every run is a single point at a structure that r²SCAN relaxed in our DFT code, in a cell that a learned potential had quenched. A defect's structure is a minimum from a search about one site. It needn't be the lowest there, nor its charge the stable one. The cell has one defect for about 100 O, and a uniform background cancels any charge. Its O are matched to the perfect film's by the least movement, which also names any vacant site, and a distance from the defect is from the nearest of that site and its H. r²SCAN and LAK are meta-GGAs, and HSE06 is a screened hybrid. A quadrupole coupling, as NMR sees it, is C_Q = eQV_zz/h, where V_zz is the largest principal value in size of the electric field gradient at the nucleus, with the atoms at rest and no spin. η is that tensor's asymmetry, from 0 to 1, and near 1 the sign of C_Q means little. Q is 2.85783 for ²H, −25.58 for ¹⁷O, 772 for ¹¹⁵In, 107 for ⁷¹Ga and 122 for ⁶⁷Zn, in mb (Pyykkö, Mol. Phys. 116, 1328, 2018), the last good to 8%. The cores are frozen, so their polarisation is left out. The atoms described are any H, any hydroxyl's O, the nearest metal to any H on metal and, where electrons are trapped, the nearby metal or pair of metals whose spheres gain most s electrons in r²SCAN. Beside an H, those must also match the metals that hold the electrons in our DFT code. If that leaves no O or no metal, the most changed one is added, which is that within 4 Å whose 1s level the defect moves most, up or down. In, Ga and Zn count as bonded to O within 2.65, 2.35 and 2.5 Å, and to H within 2.45, 2.2 and 2.25, and H to O within 1.3.", "film's_making": "The film is modelled by 6 cubic, periodic and stoichiometric cells of 150 atoms, with no surface and no hydrogen of their own. A learned potential cooled each from a melt, at 30 K/ps from 1,900 to 700 K, at no pressure. Most compositions were cooled more slowly, but those like this one then tend to crystallise. 2 more of this film's cells were dropped for beginning to crystallise. r²SCAN relaxed the cells to zero pressure, though a cube keeps a shear stress of about 1 GPa, and aged them: it put a vacancy (neutral, and +2) or a proton at each O, or a hydride beside each metal atom, relaxed, undid that and relaxed again, and kept any form that was over 0.04 eV lower with no O–O or metal–metal bond. A wider search can still find lower ones. A sputtered or ALD film isn't made so, and its structure may differ.", "known_errors": "Against PySCF's r²SCAN with all electrons in 11 small molecules, the gradients at In, Ga and Zn were on average 10 to 12% too small with the usual potentials, and 2 to 4% with semicore ones, which free the next s and p shells. With either they were about 4% too small at O, and 3% too large at H. In four cells of amorphous InGaZnO₄, semicore potentials raised In's by 10%, Ga's by 9% and Zn's by 4%. No value here is corrected for that. In five defects' cells with the usual potentials, a cutoff of 600 eV or four k-points moved an element's in r²SCAN by under 1% on average. No larger cell was tried, and no second code has repeated a film.", "lab_check": "Against seven measured couplings of Zn, Ga and O in crystalline oxides and hydroxides, r²SCAN's median miss was 20%, which misses our bar of 15%, LAK's 20% and HSE06's 18%. r²SCAN's were 20 to 26% too small at three Ga, 43% at the one Zn, and up to 17% too large at three O. With semicore potentials, which we tried afterwards, its median miss was 18%. We found none at In or H, or in a film.", "series": "Quadrupole couplings: added H atoms in amorphous In–Zn oxide (In:Zn = 1:5)", "cell": {"name": "cell 5, site 147", "atoms_with_no_defect": "In12 Zn60 O78", "side_Å": 12.18, "film's_density_g/cm³": 5.92}, "charge": "−1", "hydrogen_is": "a hydroxyl", "atoms_within_4_Å_of_the_defect_or_described_below,_by_their_numbers_in_this_cell,_xyz_in_Å": "H 150: 0.00 0.00 0.00; O 85: 0.14 0.88 -0.42; O 121: 0.25 -1.49 1.17; O 147: -1.71 -1.11 -1.11; Zn 38: 0.57 1.82 1.36; Zn 70: -1.87 1.01 -1.00; Zn 26: 2.00 -0.78 1.46; In 0: 1.73 0.50 -1.90; In 3: -0.06 -2.52 -0.78; O 80: 2.83 0.17 -0.13; Zn 65: -0.91 -0.80 2.63; O 82: -0.58 1.09 2.65; O 123: 1.52 -1.68 -1.87; O 146: -2.62 1.87 0.52; In 11: -3.11 -1.90 0.35; O 96: -0.06 3.57 0.81; O 112: -2.10 1.07 -2.92; O 115: 0.84 2.25 -2.89; In 10: 0.56 3.53 -1.22; O 120: -1.64 -3.38 0.58; O 118: 2.35 2.42 1.76; O 143: -2.88 -0.79 2.39; Zn 57: -2.12 -0.89 -3.06; Zn 40: -0.09 -3.40 1.86; Zn 66: -2.71 1.42 2.47; Zn 53: 3.83 -0.68 2.92", "about_this_form": ["Its H is bonded as at charge +1, and metals nearby trap the two further electrons. Except in Ga-rich films with no In, such forms nearly always lie over their site's form at +1 in HSE06, even with the Fermi level at the conduction edge."], "nuclei": [{"nucleus": "²H of atom 150", "is": "a hydroxyl's H", "neighbours_(and_how_many_O_each_metal_has)": "nearest O at 0.982 and 1.91 Å; its O has Zn at 2.07 Å (4 O), Zn at 2.10 Å (4 O), In at 2.20 Å (5 O)", "C_Q_MHz": {"r²SCAN": 0.244, "LAK": 0.242, "HSE06": 0.245}, "η": {"r²SCAN": 0.03, "LAK": 0.03, "HSE06": 0.03}}, {"nucleus": "¹⁷O of atom 85", "is": "a hydroxyl's O", "neighbours_(and_how_many_O_each_metal_has)": "Zn at 2.07 Å (4 O), Zn at 2.10 Å (4 O), In at 2.20 Å (5 O); H at 0.982 Å", "from_the_defect_Å": 0.98, "in_the_perfect_film": "Zn at 1.98 Å (4 O), Zn at 2.00 Å (4 O), In at 2.08 Å (5 O), In at 2.29 Å (6 O)", "moved_from_there_Å": 0.42, "in_the_perfect_film_in_r²SCAN": {"C_Q_MHz": -2.86, "η": 0.24}, "C_Q_MHz": {"r²SCAN": -5.31, "LAK": -5.67, "HSE06": -5.33}, "η": {"r²SCAN": 0.29, "LAK": 0.26, "HSE06": 0.29}}, {"nucleus": "⁶⁷Zn of atom 26", "is": "a metal with a share of the trapped electrons", "neighbours": "O at 1.91 and 2.03 Å; nearest metal Zn at 2.34 Å", "from_the_defect_Å": 2.6, "in_the_perfect_film": "O at 1.99, 2.00, 2.04 and 2.11 Å; nearest metal Zn at 2.66 Å", "moved_from_there_Å": 1.14, "s_electrons_gained_in_r²SCAN": 0.15, "in_the_perfect_film_in_r²SCAN": {"C_Q_MHz": 34.0, "η": 0.32}, "C_Q_MHz": {"r²SCAN": 44.4, "LAK": 45.6, "HSE06": 45.4}, "η": {"r²SCAN": 0.42, "LAK": 0.42, "HSE06": 0.41}}, {"nucleus": "⁶⁷Zn of atom 53", "is": "a metal with a share of the trapped electrons", "neighbours": "O at 1.96, 1.98 and 1.99 Å; nearest metal Zn at 2.34 Å", "from_the_defect_Å": 4.86, "in_the_perfect_film": "O at 1.92, 1.98, 2.00 and 2.02 Å; nearest metal Zn at 2.78 Å", "moved_from_there_Å": 0.18, "s_electrons_gained_in_r²SCAN": 0.08, "in_the_perfect_film_in_r²SCAN": {"C_Q_MHz": -14.7, "η": 0.88}, "C_Q_MHz": {"r²SCAN": 9.0, "LAK": 9.6, "HSE06": 9.7}, "η": {"r²SCAN": 0.89, "LAK": 0.85, "HSE06": 0.89}}], "other_atoms_within_4_Å": {"columns": "the atom (and its neighbours), its distance from the defect in Å, C_Q in MHz in the perfect film in r²SCAN, the same here in r²SCAN, LAK and HSE06, and η here in r²SCAN", "rows": ["O 121 (InZn3, was Zn4) 1.91 -3.44 -2.24 -2.19 -2.31 0.85", "O 147 (In2Zn2) 2.32 2.25 2.23 2.09 2.34 0.64", "Zn 38 (4 O) 2.35 -26.2 20.1 20.6 -20.8 0.97", "Zn 70 (4 O) 2.35 -18.9 -29.7 -30.2 -30.9 0.71", "In 0 (5 O) 2.62 335 299 295 315 0.77", "In 3 (6 O, was 5 O) 2.63 -180 120 119 125 0.66", "O 80 (InZn3) 2.84 1.96 -2.85 -2.73 -2.96 0.36", "Zn 65 (4 O) 2.90 12.3 -8.4 -8.5 -8.7 0.71", "O 82 (Zn4) 2.93 -1.80 -1.98 -1.89 -2.07 0.98", "O 123 (In2Zn2) 2.94 3.75 3.25 3.10 3.41 0.28", "O 146 (InZn3, was InZn4) 3.26 2.44 -2.64 -2.58 -2.66 0.64", "In 11 (6 O) 3.66 -184 -297 -296 -315 0.23", "O 96 (In2Zn2) 3.66 -2.56 -3.35 -3.23 -3.44 0.94", "O 112 (InZn3) 3.75 1.94 1.77 1.71 1.85 0.49", "O 115 (In2Zn2) 3.76 -1.63 1.47 1.45 1.51 0.51", "In 10 (5 O, was 6 O) 3.78 165 253 250 265 0.08", "O 120 (In3Zn, was In2Zn2) 3.80 4.24 1.80 1.71 1.84 0.85", "O 118 (Zn4) 3.81 3.42 -2.18 -2.12 -2.21 0.92", "O 143 (In2Zn3) 3.83 1.08 2.25 2.11 2.35 0.28", "Zn 57 (4 O) 3.83 -14.3 -14.3 -14.6 -14.9 0.07", "Zn 40 (4 O, was 5 O) 3.88 13.5 -20.7 -21.1 -21.8 0.68", "Zn 66 (5 O, was 4 O) 3.94 -19.5 24.4 25.1 24.5 0.61"]}, "run_times": ["r²SCAN ground state, with core levels and field gradients, in VASP, 2 runs (150 to 151 atoms): 380 to 415 s each on 16 vCPUs (Intel Xeon).", "LAK ground state, with core levels and field gradients, in VASP (151 atoms): 479 s on 16 vCPUs (AMD EPYC).", "HSE06 ground state, with core levels and field gradients, in VASP (151 atoms): 2,652 s on 16 vCPUs (AMD EPYC)."]}